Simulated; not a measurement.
{"formula": "Ti2Rh2SbAs", "space_group": "Pm", "property": "self-trapping of a carrier as a small polaron", "of": {"carrier": "electron"}, "method": {"name": "r²SCAN supercell at one k-point, searched from several distortions in PBEsol, with the carrier's self-interaction avoided by taking its energy from an orbital of the distorted, neutral cell and its forces from a run with a twentieth of it", "program": "VASP 6.6.1, with our DFT code for the permittivities", "known_error": "In 34 cases in oxides and halides, of which only three were free holes, it agreed with measurement on whether a carrier traps itself."}, "notes": ["A starting distortion around a single atom was calculated for Ti, and for no other element. A lower state may have been missed, since the starting structures covered three of the eight sites of Ti.", "Only a few of the crystal's bonds and sites were distorted, so a trap elsewhere isn't ruled out.", "The values leave out spin–orbit coupling."], "caution": "The crystal's structure or ground state is in some doubt; see the notes after the results.", "structure": {"cell": {"a": 10.365, "b": 4.228, "c": 10.377, "beta": 109.5}, "sites": [["Ti", "1a", 0, 0, 0], ["Ti", "1a", 0.242, 0, 0.7521], ["Ti", "1a", 0.4932, 0, 0.4865], ["Ti", "1a", 0.7484, 0, 0.2462], ["Ti", "1b", 0.1203, 0.5, 0.363], ["Ti", "1b", 0.3678, 0.5, 0.1224], ["Ti", "1b", 0.6268, 0.5, 0.8768], ["Ti", "1b", 0.8684, 0.5, 0.6208], ["Rh", "1a", 0.2417, 0, 0.9986], ["Rh", "1a", 0.4967, 0, 0.7472], ["Rh", "1a", 0.7386, 0, 0.4892], ["Rh", "1a", 0.9984, 0, 0.2416], ["Rh", "1b", 0.1186, 0.5, 0.6287], ["Rh", "1b", 0.3684, 0.5, 0.3623], ["Rh", "1b", 0.6286, 0.5, 0.1279], ["Rh", "1b", 0.8779, 0.5, 0.8781], ["Sb", "1a", 0.4963, 0, 0.9988], ["Sb", "1a", 0.7474, 0, 0.7461], ["Sb", "1a", 0.9955, 0, 0.4949], ["Sb", "1b", 0.3691, 0.5, 0.6189], ["As", "1a", 0.2455, 0, 0.2447], ["As", "1b", 0.1212, 0.5, 0.8745], ["As", "1b", 0.6196, 0.5, 0.3692], ["As", "1b", 0.8733, 0.5, 0.1222]], "relaxed_in": "r²SCAN", "starting_structure": "a calculated one from the Open Quantum Materials Database"}, "values": {"trapping_energy_eV": 0.0}, "ground_state": {"method": "r²SCAN", "program": "our DFT code", "energy_above_hull_meV_per_atom": 18, "magnetic_order": "none"}, "notes_on_the_results": {"notes": ["The supercell has 72 atoms, and its images lie 10.4 Å apart. In that cell, at one mean-value k-point, away from Γ, VASP relaxed three starting distortions with PBEsol, in which none bound the electron, and then the likeliest of them with r²SCAN. In r²SCAN, at that k-point, the undistorted cell's lowest empty orbital is 94% on Ti, counting only what lies within spheres about the atoms, which would miss much of it if it is s-like.", "No self-trapped electron was found. From the likeliest starting structure it spread too far to count as localised in both functionals, even when the forces that it exerts on the atoms were artificially increased. So the trapping energy is given as 0. A large polaron, wider than the cell, isn't ruled out.", "The remaining notes are on the crystal's structure and ground state.", "Without spin–orbit coupling, a narrow gap in r²SCAN of a compound of Sb, Te, Hg or Tl can be too wide as well as too narrow."]}, "run_times": {"this_property": ["Our DFT code, r²SCAN single point (24 atoms, 24 k-points): 48 s on 4 vCPUs (Intel Xeon).", "Our DFT code, r²SCAN DFPT Γ-point phonons, permittivity and Born charges with their ground state (24 atoms, 60 k-points, further k-points of its own for the field's response): 14 min on 16 vCPUs (Intel Xeon)."]}}